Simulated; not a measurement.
{"step": "SiH4* + F* → SiH3* + HF*", "face": "CsCl-type RuSi(110)", "about": "Part of a network of reactions for the thermal atomic layer deposition of RuSi on itself. The slab was cut from the crystal at rev-vdW-DF2's lattice (a = 2.931 Å), and is 6.3 Å thick, with its lowest 50% of atoms held and Ru and Si outermost. In rev-vdW-DF2 it had the lowest surface energy of 8 endings of 5 low-index faces that aren't polar, each in its smallest cell, at chemical potentials midway between those of the film's equilibria with its two neighbouring solids. In rev-vdW-DF2's tests of this slab with Cl, CO and an adatom, a finer k-mesh than the energies' moved an energy of adsorption by up to 0.03 eV (1.5%), a wider cell (where the site was the same) by 0.02 eV (1.1%), and more held layers by 0.04 eV (2.2%), where the percentages are of those energies' mean size. The film is taken to be this form of the crystal, though it may grow in another, or be amorphous.", "method": "Plane-wave PAW DFT in our DFT code. rev-vdW-DF2 made the structures and vibrations, from starts that learned potentials proposed, and r²SCAN+rVV10, optB88-vdW and RPBE are single points on those structures. optB88-vdW is close kin to rev-vdW-DF2, so their agreement shows little, and RPBE has no dispersion, so it binds large fragments too weakly. A star marks what is adsorbed. Each fragment is alone in its cell on a clean face, where a film that grows is crowded and rough. Energies are electronic, with no zero-point energy unless they say so. The slab is Ru32Si32, with its lowest 32 atoms held, in a cell of 0.97 nm² by 22.5 Å, with a dipole correction. Its k-mesh is 2×2 shifted for structures and 3×3 for energies, which are extrapolated from a Gaussian smearing of 0.2 eV. Each energy had a search for lower electronic states. rev-vdW-DF2's also tested for a magnet, and the other methods have spin only where it found one. Wavenumbers are with the slab held still, so by the reduced mass the stretch of a bond to one of its atoms is too low, by up to about half where that atom is much the lighter. Reactants and products are each at their lowest found, and apart, from runs that aren't among those timed here. For a metal complex that any cycle doses, a whole silane, H2, O2, O3 and N2O, that is only among the forms in which it lands from the gas. Atoms count as bonded within 1.22 times the sum of their covalent radii plus 0.1 Å, and hollows of different stacking aren't told apart.", "search": "The learned potential PET-MAD began 18 scans and 40 guesses with the bonds half made, and refined the lowest, which it also tried at 24 other places. Another learned potential climbed from 32 copies of the lowest tops. DFT tried 2 of the lowest paths, and a lower one may exist. Moves between sites and conformers are taken to be faster than the step. One calculator jumped between all these structures, which is the likely cause of any warning on its trajectory's energy.", "known_errors": ["Against 15 barriers of small molecules on Ru, Rh, Ir and NiAl, derived from measurements (three are those of functionals that match molecular beams, one of them RPBE), the mean absolute error was 0.41 eV (46% of the mean size) in rev-vdW-DF2, 0.50 (55%) in r²SCAN+rVV10, 0.35 (39%) in optB88-vdW and 0.16 (18%) in RPBE. On average rev-vdW-DF2 put the 7 from the gas 0.56 eV (77%) too low, the 5 splittings on the surface 0.29 eV (31%) too low and the 3 recombinations 0.28 eV (22%) too high. In rev-vdW-DF2, 29 differences between them of over 0.2 eV (0.87 on average) were 58% off, and 86% had the right sign. So rev-vdW-DF2 missed our pass mark (0.2 eV and 25%, with differences under 50% off and 85% right in sign). RPBE met it. Trends between faces are barely tested. No measured case had a halogen, a precursor or a large ligand, or was on Mo or a silicide.", "A random 162 steps were searched again on PET-MAD alone, about three times as hard and from another seed. In rev-vdW-DF2 its top was over 0.1 eV lower (about 14% of a typical barrier) in 24, and that much higher in 11. Only 10 of the lower ones were converged saddles that lead to the products, and those were at most 0.5 eV lower.", "As a test of the program alone, VASP made r²SCAN+rVV10 single points on the same structures for 1099 steps of smaller fragments without spin. Its barriers differed from our DFT code's by a mean 0.004 eV (0.6% of their mean size), and by at most 0.03."], "outcome": "The top is a saddle that was converged on DFT's forces, with a negative curvature along its mode. DFT relaxations from its two sides gave the structures before and after it. Those could stop at 0.05 eV/Å, so either may be a shelf and no true minimum.", "top_above_the_reactants_eV": {"rev-vdW-DF2": 1.25, "r²SCAN+rVV10": 1.35, "optB88-vdW": 1.38, "RPBE": 1.36, "range": "0.13 eV, 10% of their mean size (0.13 eV without RPBE)"}, "reaction_energy_eV": {"rev-vdW-DF2": 0.86, "r²SCAN+rVV10": 0.96, "optB88-vdW": 0.97, "RPBE": 0.7, "range": "0.27 eV, 31% of their mean size (0.11 eV without RPBE)", "signs": "agree"}, "rates": {"about": "By transition-state theory, at kT/h over the highest in free energy of the top and the two sides, with no tunnelling, diffusion or count of equivalent paths. Where two fragments meet, a constant is per site, and is to be multiplied by both coverages. The adsorbate's atoms vibrate harmonically on a rigid slab, with imaginary modes and those under 50 cm⁻¹ raised to that, which understates the entropy of what is loosely bound.", "°C": [200, 300, 400], "forward": {"rev-vdW-DF2_zero_point_change_to_the_top_eV": -0.09, "rev-vdW-DF2_prefactor_over_the_top_at_300_°C_per_s": "7.8e+12", "log10_rate_constant_per_s": {"rev-vdW-DF2": [0.5, 2.7, 4.3], "r²SCAN+rVV10": [-0.6, 1.8, 3.5], "optB88-vdW": [-1.0, 1.5, 3.3], "RPBE": [-0.7, 1.7, 3.4], "range": [1.5, 1.2, 1.0], "range_without_RPBE": [1.5, 1.2, 1.0]}}, "backward": {"rev-vdW-DF2_zero_point_change_to_the_top_eV": -0.11, "rev-vdW-DF2_prefactor_over_the_top_at_300_°C_per_s": "1.1e+11", "log10_rate_constant_per_s": {"rev-vdW-DF2": [8.1, 8.5, 8.9], "r²SCAN+rVV10": [8.0, 8.5, 8.9], "optB88-vdW": [7.8, 8.3, 8.7], "RPBE": [5.2, 6.2, 6.9], "range": [2.9, 2.3, 2.0], "range_without_RPBE": [0.3, 0.2, 0.2]}}}, "in_rev-vdW-DF2": {"apart": {"SiH4*": "Si to 2 Ru; H to 1 Ru (×2)", "F*": "F to 1 Si", "HF*": "no bond to the slab", "SiH3*": "Si to 2 Ru; H to 1 Ru"}, "along_the_path": {"before": {"eV_against_the_top_on_the_structures_mesh": -0.4, "parting_Si1–H2_Å": 1.76, "forming_H2–F6_Å": 2.7, "bonded": "Si to 2 Ru; H to 1 Ru (×2); F to 1 Ru"}, "top": {"eV_against_the_top_on_the_structures_mesh": 0.0, "parting_Si1–H2_Å": 2.3, "forming_H2–F6_Å": 1.41, "bonded": "Si to 2 Ru; H to 1 Ru (×2); F to 1 Ru"}, "after": {"eV_against_the_top_on_the_structures_mesh": -0.48, "parting_Si1–H2_Å": 2.77, "forming_H2–F6_Å": 0.96, "bonded": "Si to 2 Ru; H to 1 Ru"}}, "at_the_top": {"bonds_to_the_slab_Å": {"Si1–Ru(s)": [2.39, 2.61], "H2–Ru(s)": [1.82], "H4–Ru(s)": [1.74], "F6–Ru(s)": [2.17]}, "own_bonds_Å": {"Si1–H3": 1.5, "Si1–H4": 1.73, "Si1–H5": 1.5}, "bader_charge_e": -0.27, "bader_charges_e": {"Si1": 1.91, "H2": 0.19, "H3": -0.64, "H4": -0.44, "H5": -0.64, "F6": -0.66}, "work_function_eV": {"clean": 5.14, "with_it": 5.37}, "d_band_centre_of_the_bonded_atoms_when_clean_eV": -1.33, "largest_move_of_a_slab_atom_Å": 0.15, "wavenumbers_cm-1": "848i 94 109 170 231 314 358 373 519 616 636 661 937 1025 1090 1552 2123 2130", "structure_Å": "Si1 0.00 0.00 2.02; H2 -1.31 -1.82 1.53; H3 -0.97 0.72 2.90; H4 0.99 1.39 1.73; H5 1.00 -0.68 2.91; F6 -2.09 -2.89 2.01; Ru(s) -0.74 -1.03 0.00; Ru(s) 0.95 1.35 0.00; Ru(s) -2.38 -3.38 -0.09"}}, "run_times": ["a search for a fragment's poses with the learned potential PET-MAD (69 atoms): 266 s on 16 vCPUs (AMD EPYC).", "a search for a step's saddles with the learned potential PET-MAD (70 atoms): 754 s on 16 vCPUs (AMD EPYC).", "rev-vdW-DF2 search for a saddle and its ends in our DFT code, with the learned potential PET-MAD choosing the steps, 2 runs (70 atoms): 281 to 742 s each on 16 vCPUs (Intel Xeon).", "rev-vdW-DF2 relaxation of a slab in our DFT code (64 atoms): 22 s on 16 vCPUs (AMD EPYC).", "rev-vdW-DF2 single point on a slab in our DFT code, with a search for lower electronic states, 3 runs (64 to 70 atoms): 13 to 202 s each on 16 vCPUs (AMD EPYC, Intel Xeon).", "r²SCAN+rVV10 single point on a slab in our DFT code, with a search for lower electronic states, 2 runs (64 to 70 atoms): 57 to 78 s each on 16 vCPUs (AMD EPYC).", "optB88-vdW single point on a slab in our DFT code, with a search for lower electronic states, 2 runs (64 to 70 atoms): 25 to 35 s each on 16 vCPUs (AMD EPYC).", "RPBE single point on a slab in our DFT code, with a search for lower electronic states, 2 runs (64 to 70 atoms): 15 to 20 s each on 16 vCPUs (AMD EPYC).", "searches for saddles and their ends with a learned potential, and not DFT (70 atoms): 21 s on one shared H100.", "rev-vdW-DF2 force constants of an adsorbate by finite differences in our DFT code (70 atoms): 259 s on 16 vCPUs (AMD EPYC)."]}